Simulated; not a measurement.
{"formula": "Cu2MnAl", "space_group": "Fm-3m", "property": "relaxed structure and ground state", "method": {"name": "revPBE+D3", "program": "dft", "in_general": "The crystal is relaxed with density functional theory in a plane-wave PAW code, using revPBE+D3, with spin. That is revPBE, a GGA functional, with the D3(BJ) correction for dispersion forces. DFT starts from a learned potential's guess (PET-MAD or PET-OMat) where that lies near the starting structure, and from the starting structure too where the guess goes far. A few collinear magnetic orders are tried wherever a moment survives, and the relaxation keeps the starting symmetry unless such an order lowers it. All this is at 0 K, for perfectly ordered crystals, without zero-point energy, spin–orbit coupling or a Hubbard U."}, "values": {"volume_Å3_per_atom": 12.25, "density_g_per_cm3": 7.08, "formation_energy_eV_per_atom": -0.102, "band_gap_eV": 0.0, "magnetic_order": "ferromagnetic", "net_spin_moment_μB_per_formula_unit": 3.43, "largest_atomic_spin_moment_μB": 3.26}, "structure": {"cell": {"a": 5.809}, "sites": [["Cu", "8c", 0.25, 0.25, 0.25], ["Mn", "4a", 0, 0, 0], ["Al", "4b", 0.5, 0.5, 0.5]], "relaxed_in": "revPBE+D3", "starting_structure": "a measured one from the Crystallography Open Database", "before_relaxation": {"space_group": "Fm-3m", "cell": {"a": 5.95}, "sites": [["Cu", "8c", 0.25, 0.25, 0.25], ["Mn", "4a", 0, 0, 0], ["Al", "4b", 0.5, 0.5, 0.5]]}}, "measured": ["Measured at an unlisted temperature: a = 5.950 Å (Wyckoff, The Structure of Crystals, second edition, 1931; COD 5910083). Cells that old were often given in kX units, and so may be 0.2% too short. The relaxed volume is 6.9% smaller."], "notes_on_the_results": {"notes": ["Relaxed Cu₂MnAl: space group Fm-3m, 4 atoms in the primitive cell, 12.25 Å³ per atom, 7.08 g/cm³", "Neighbours: Cu has 4 Mn at 2.52 Å, 4 Al at 2.52 Å and 6 Cu at 2.90 Å. Mn has 8 Cu at 2.52 Å and 6 Al at 2.90 Å. Al has 8 Cu at 2.52 Å and 6 Mn at 2.90 Å.", "Formation energy: −0.102 eV per atom, from fcc Cu (space group Fm-3m), antiferromagnetic γ-Mn (space group I4/mmm, not its usual form) and fcc Al (space group Fm-3m).", "Magnetism: ferromagnetic, with a net moment of 3.43 μB per formula unit (μ₀M = 0.815 T). The moments within atomic spheres, whose radii are about 0.4 of each atom's shortest bond and so grow with it, are Cu 0.06, Mn 3.26, Al −0.05 μB.", "This is the lowest state found from five collinear starts. On the structure relaxed from parallel spins, rougher runs with fewer k-points give the states these energies in meV per Mn, by the share of Mn–Mn pairs that are opposed: parallel, 0; 1/3 at 4.11 Å and 1/3 at 5.81 Å, +60; 2/3 at 4.11 Å and none at 5.81 Å, +136; half at 4.11 Å and all at 5.81 Å, +197. With each relaxed and with the full k-points, the best other state of short period lies 123 meV per Mn higher. An order that turns over less often, as with two layers up and two down, or unevenly, as with one spin in four, lies closer to parallel spins, at +60 meV per Mn in the rougher runs, but isn't counted as the best other state. The list leaves out further states, from +221 up.", "Band gap (revPBE+D3): none, so it is a metal. The density of states at the Fermi level, averaged over about 0.1 eV, is 0.32 per eV per atom. Its spin polarisation is 3%, in favour of the majority spin."]}, "run_times": {"this_calculation": ["revPBE+D3 single point, 8 runs (spin-polarised): from 3 s (4 atoms, 6×6×6 k-mesh) to 10 s (8 atoms, 864 k-points) on 4 vCPUs (AMD EPYC), summing to 48 s.", "revPBE+D3 relaxation, 3 runs (spin-polarised): from 4 s (4 atoms, 9×9×9 k-mesh, 5 steps) to 11 s (8 atoms, 392 k-points, 6 steps) on 4 vCPUs (AMD EPYC), summing to 23 s.", "revPBE+D3 relaxation (8 atoms, 864 k-points, spin-polarised, 4 steps): 9 s on 16 vCPUs (AMD EPYC).", "revPBE+D3 single point with band energies (4 atoms, 16×16×16 k-mesh, bands at 145 k-points, spin-polarised): 11 s on 4 vCPUs (AMD EPYC).", "s-dftd3, D3 dispersion energies at several volumes (4 atoms): 1 s on 4 vCPUs (Intel Xeon).", "Together these used 7.9 vCPU-minutes."]}}